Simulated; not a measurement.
{"formula": "Ti2W5", "space_group": "R-3m", "property": "electric field gradients and quadrupole couplings", "method": {"name": "r²SCAN", "program": "dft", "known_error": "In our tests on 74 crystals, 83 quadrupole couplings of various elements lay typically 10% from the measured ones, and within 25% four times in five, though small ones can be far off."}, "notes": ["The gradients are for atoms at rest. Vzz is the tensor's principal value of largest size. A coupling is the size of eQVzz/h, for the isotope's tabulated quadrupole moment Q (Stone, IAEA, INDC(NDS)-0833, 2021). A site's number counts its element's sites in the structure's order.", "Spin–orbit coupling is left out, which can move the gradients at and beside W. In our tests it moved some heavy elements' by next to nothing, and Bi's in Bi₂Se₃ by over half.", "We haven't compared a gradient at W1, W2 and W3 with measurement, so the known error doesn't cover it."], "caution": "Some of these results are doubtful; see the notes after them.", "structure": {"cell": {"a": 4.481, "c": 19.14}, "sites": [["Ti", "6c", 0, 0, 0.4264], ["W", "3a", 0, 0, 0], ["W", "6c", 0, 0, 0.1457], ["W", "6c", 0, 0, 0.2846]], "relaxed_in": "r²SCAN", "starting_structure": "a guess, made by putting other elements into another crystal's structure, and relaxing or resizing it with learned potentials"}, "values": {"sites": {"Ti": {"Vzz_1e21_V_per_m2": 0.95, "asymmetry": 0.0, "Vzz_axis": "along c (along its bonds to Ti and W)", "isotope": "49Ti", "quadrupole_coupling_size_MHz": 5.69, "highest_NQR_line_MHz": 1.22}, "W1": {"Vzz_1e21_V_per_m2": 3.7, "asymmetry": 0.0}, "W2": {"Vzz_1e21_V_per_m2": -5.09, "asymmetry": 0.0}, "W3": {"Vzz_1e21_V_per_m2": -3.11, "asymmetry": 0.0}}}, "ground_state": {"method": "r²SCAN", "program": "dft", "energy_above_hull_meV_per_atom": 17, "magnetic_order": "none"}, "notes_on_the_results": {"notes": ["At W1, W2 and W3, a coarser mesh of k-points may change the gradient by up to a quarter, or by 0.04 × 10²¹ V/m² where it is small."]}, "run_times": {"this_property": ["r²SCAN single point with electric field gradients (7 atoms, 4,000 k-points): 11 s on 16 vCPUs (AMD EPYC).", "r²SCAN single point with electric field gradients (7 atoms, 1,568 k-points): 15 s on 4 vCPUs (AMD EPYC).", "Together these used 3.9 vCPU-minutes."]}}